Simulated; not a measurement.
{"formula": "LiHgGaF6", "space_group": "P-31c", "property": "Bader charges", "method": {"name": "r²SCAN, with Bader's analysis of the density", "program": "our DFT code", "known_error": "In our tests on over 100 crystals, our DFT code's and VASP's mean charges of an element differed by 0.01 e in the median, and by about 0.3 e at most, in perchlorates, where our DFT code's match a calculation with all the electrons."}, "notes": ["A Bader charge is not an oxidation state: in a salt it's usually smaller, and in an alloy it also counts how the atoms share the space.", "Our own script averages the atoms' charges, and gives any maximum of the density on a bond between two like atoms of a non-metal or metalloid to those atoms.", "The values leave out spin–orbit coupling.", "The remaining notes are on the crystal's structure and ground state.", "The gap of a halide in r²SCAN is typically 25 to 35% too narrow, by our tests.", "With spin–orbit coupling a gap in r²SCAN is usually too narrow, so it needn't be nearer the real one than the gap without."], "values": {"mean_charges_e": {"Li": 0.92, "Hg": 1.41, "Ga": 2.2, "F": -0.75}, "mean_basin_volumes_Å3": {"Li": 2.8, "Hg": 18.1, "Ga": 6.4, "F": 13.8}}, "structure": {"cell": {"a": 5.111, "c": 9.764}, "sites": [["Li", "2c", "1/3", "2/3", 0.25], ["Hg", "2b", 0, 0, 0], ["Ga", "2d", "2/3", "1/3", 0.25], ["F", "12i", 0.0156, 0.3712, 0.6416]], "relaxed_in": "r²SCAN", "starting_structure": "a calculated one from the Alexandria database"}, "ground_state": {"method": "r²SCAN", "program": "our DFT code", "energy_above_hull_meV_per_atom": 0, "magnetic_order": "none"}, "run_times": {"this_property": ["Our DFT code, r²SCAN single point with Bader charges (18 atoms, 256 k-points): 24 s on 4 vCPUs (Intel Xeon)."]}}